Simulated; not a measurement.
{"formula": "Rb4Mg3Br10", "space_group": "I4/mmm", "property": "effective masses", "method": {"name": "r²SCAN+rVV10 without spin–orbit coupling or phonons, as the bare bands' conductivity masses, averaged over each edge's carriers at 300 K", "program": "The DFT code and BoltzTraP2 26.3.1", "known_error": "In our tests against HSE06 with spin–orbit coupling, r²SCAN's mean masses were 8% off for the electrons of 12 semiconductors and 13% off for the holes of nine, which were mostly too light."}, "notes": ["A carrier's mass is the harmonic mean over directions.", "The distance to the next band is the least at one k-point, among the states within 0.1 eV of the edge.", "Coordinates of k are in the reciprocal axes of the conventional cell.", "The remaining notes are on the crystal's structure and ground state.", "The gap of a halide in r²SCAN+rVV10 is typically 25 to 35% too narrow, by our tests."], "caution": "Some of these results are doubtful; see the notes after them.", "values": {"electron_mass_mₑ": 0.46, "electron_masses_by_direction_mₑ": {"in the ab plane": 0.33, "along c": 1.6}, "electron_density_of_states_mass_mₑ": 0.48, "effective_density_of_conduction_states_at_300_K_per_cm3": 8.4e+18, "conduction_bottom_at": "Γ", "distance_to_the_next_conduction_band_eV": 0.53, "hole_mass_mₑ": 2.8, "hole_masses_by_direction_mₑ": {"in the ab plane": 1.9, "along c": 32}, "hole_density_of_states_mass_mₑ": 4.3, "effective_density_of_valence_states_at_300_K_per_cm3": 2.3e+20, "valence_top_at": "zone-boundary point k = (0.5, 0.5, 0.5)", "distance_to_the_next_valence_band_eV": 0.0}, "structure": {"cell": {"a": 5.285, "c": 37.904}, "sites": [["Rb", "4e", 0, 0, 0.2998], ["Rb", "4e", 0, 0, 0.4318], ["Mg", "2a", 0, 0, 0], ["Mg", "4e", 0, 0, 0.1416], ["Br", "4c", 0, 0.5, 0], ["Br", "4e", 0, 0, 0.0699], ["Br", "4e", 0, 0, 0.2106], ["Br", "8g", 0, 0.5, 0.138]], "relaxed_in": "r²SCAN+rVV10", "starting_structure": "a calculated one from the Alexandria database"}, "ground_state": {"method": "r²SCAN+rVV10", "program": "dft", "energy_above_hull_meV_per_atom": 14, "magnetic_order": "none"}, "notes_on_the_results": {"notes": ["A check of the slopes at some points suggests that the interpolation makes the holes about 10% too heavy."]}, "run_times": {"this_property": ["r²SCAN+rVV10 single point with band energies, 6 runs (17 atoms, 25 k-points): from 8 s (bands at 21 k-points) to 62 s (bands at 320 k-points) on 16 vCPUs (Intel Xeon), summing to 2.5 min.", "r²SCAN+rVV10 single point with band energies (17 atoms, 25 k-points, bands at 1 k-point): 10 s on 4 vCPUs (Intel Xeon).", "BoltzTraP2, band interpolation and Boltzmann transport (17 atoms, 8 bands, 261 irreducible k-points): 6 s on 4 vCPUs (Intel Xeon).", "Together these used 42 vCPU-minutes."]}}